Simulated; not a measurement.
{"formula": "Ga3AsTe3", "space_group": "Pmn2_1", "property": "spin–orbit splittings at the band edges", "method": {"name": "r²SCAN with spin–orbit coupling", "program": "dft", "known_error": "In our tests on 11 semiconductors with no atom heavier than tellurium, r²SCAN's split-off energies were typically 5% under the measured ones (in Carrier and Wei, arXiv:cond-mat/0403409), while its gaps are usually too narrow, and its spin splittings have had only one test against measurement (Sakano et al., arXiv:1205.3005)."}, "notes": ["The bands, and so the gap, were made self-consistent with spin–orbit coupling, with no atom moved.", "Coordinates of k are in the reciprocal axes of the conventional cell."], "caution": "Some of these results are doubtful; see the notes after them.", "values": {"r²SCAN_gap_without_the_coupling_eV": 0.36, "r²SCAN_gap_with_the_coupling_eV": 0.35, "valence_top_at": "near k = (0, 0.08, 0)", "conduction_bottom_at": "near k = (0.01, 0.01, 0)", "valence_spin_splitting_meV": 12, "valence_spin_splitting_coefficient_α_eV_Å": 0.29, "conduction_spin_splitting_meV": 8, "conduction_spin_splitting_coefficient_α_eV_Å": 0.49}, "structure": {"cell": {"a": 4.104, "b": 16.534, "c": 5.875}, "sites": [["Ga", "2a", 0, 0.0555, 0], ["Ga", "2a", 0, 0.5689, 0.0201], ["Ga", "2a", 0, 0.8165, 0.0262], ["As", "2a", 0, 0.9399, 0.2608], ["Te", "2a", 0, 0.1911, 0.2392], ["Te", "2a", 0, 0.4283, 0.2334], ["Te", "2a", 0, 0.6917, 0.2842]], "relaxed_in": "r²SCAN+rVV10", "starting_structure": "a calculated one from the Alexandria database"}, "ground_state": {"method": "r²SCAN+rVV10", "program": "dft", "energy_above_hull_meV_per_atom": 17, "magnetic_order": "none"}, "notes_on_the_results": {"notes": ["r²SCAN's gap with the coupling, 0.35 eV, is well under HSE06's with spin–orbit coupling, 0.69, which can make the spin splittings many times too large.", "Without the coupling, neither edge is a threefold level that lies clear of the other bands, so no split-off energy is given.", "Spins at the valence edge: the band's two branches lie 12 meV apart. The edge lies 0.032 Å⁻¹ from Γ, where time reversal makes them meet, and 3.9 meV higher than the band there. Near Γ they part by 2αk, with a linear coefficient α of 0.29 eV Å along [1 0 0], 0.23 along [0 1 0], and next to nothing at right angles to both. The spins circle round the point at right angles to k, in Rashba's pattern. Their component along any one axis makes up at most 54% of their squared length, with each direction of k weighted by its splitting squared. Rashba's pattern makes up 100% of the spins' squared length, with the same weights.", "Spins at the conduction edge: the band's two branches lie 8.1 meV apart. The edge lies 0.009 Å⁻¹ from Γ, where time reversal makes them meet, and under 1 meV lower than the band there. Near Γ they part by 2αk, with a linear coefficient α of 0.49 eV Å along [1 0 0], 0.35 along [0 1 0], and next to nothing at right angles to both. The spins turn the opposite way to k as k goes round the point, in Dresselhaus's pattern. Their component along any one axis makes up at most 69% of their squared length, with each direction of k weighted by its splitting squared. Rashba's pattern makes up 4% of the spins' squared length, with the same weights.", "The remaining notes are on the crystal's structure and ground state.", "Learned potentials relaxed some other structures of this formula and put them higher, and DFT didn't calculate them, so one may still be lower.", "In r²SCAN+rVV10, a gap as narrow as this crystal's is often half the real one, or less."]}, "run_times": {"this_property": ["r²SCAN single point, 2 runs (14 atoms): 16 s (24 k-points) and 39 s (112 k-points) on 4 vCPUs (AMD EPYC).", "r²SCAN single point with band energies (14 atoms, 72 k-points, bands at 82 k-points): 23 s on 16 vCPUs (AMD EPYC).", "r²SCAN single point with band energies (14 atoms, 72 k-points, bands at 15 k-points): 45 s on 4 vCPUs (AMD EPYC).", "r²SCAN+SOC single point with band energies (14 atoms, 40 k-points, with a search for the band edges over many further k-points): 1.9 min on 16 vCPUs (AMD EPYC).", "Together these used 44 vCPU-minutes."]}}